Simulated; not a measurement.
{"formula": "RbCrVS3", "space_group": "P2_1/m", "property": "relaxed structure and formation energy", "method": {"name": "r²SCAN", "program": "dft", "known_error": "On compounds other than oxides and halides in our tests, it missed measured formation enthalpies by 0.06 eV per atom and volumes by 1.6% on average. Its competing phases and elements may have used any of our builds. Put on one zero, their energies agreed within 0.13 meV per atom in nine of ten, but about one magnetic run in fifty ended in another state."}, "notes": ["A learned potential took the relaxation's first steps, and DFT finished it. No distortion of lower symmetry was looked for, except any that an order of spins or orbitals brings, so the crystal may be unstable against one.", "The hull is built from a list of measured and predicted phases of these elements, in the same method. Most of those were relaxed by a learned potential and then loosely by DFT, which in a few left the potential's cell as it was.", "In our tests the cohesive energies of 22 transition metals missed by 0.4 eV per atom on average, and a compound carries its elements' errors in proportion.", "A label such as S1 counts that element's sites, in the structure's order.", "Our list of phases has no other structure of this formula, so none was compared.", "A non-collinear magnetic order, of which none was calculated, may be lower.", "Its gap is called direct or indirect in the zone of the magnetic cell, which is twice as large as the crystal's primitive cell and folds its bands.", "r²SCAN can choose the wrong magnetic order, or give one to a crystal that really has none."], "caution": "Some of these results are doubtful; see the notes after them.", "values": {"formation_energy_eV_per_atom": -1.208, "energy_above_hull_meV_per_atom": 41, "cohesive_energy_eV_per_atom": 4.17, "band_gap_eV": 0.11, "gap_is_direct": false, "least_direct_gap_eV": 0.28, "density_g_per_cm3": 3.62, "volume_Å3_per_atom": 21.75, "magnetic_order": "antiferromagnetic", "kind_of_order_is_decided_in_this_method": true, "net_moment_μB_per_formula_unit": 0.0, "dimensions_of_bonding": 3, "is_polar": false, "nearest_neighbours_Å": {"V–S": 2.35, "Cr–S": 2.4, "Rb–S": 3.28}, "neighbours": {"Rb": "7 S at 3.28 to 3.40 Å", "Cr": "5 S (2 at 2.40, 2 at 2.41 and 1 at 2.45 Å) and 2 V at 2.93 Å [CrS₅ square pyramid]", "V": "5 S (3 at 2.35, 1 at 2.38 and 1 at 2.53 Å), 2 Cr at 2.93 Å and 2 V at 3.14 Å [distorted VS₅ trigonal bipyramid]", "S1": "1 V at 2.38 Å, 2 Cr at 2.40 Å and 3 Rb (2 at 3.30 and 1 at 3.33 Å)", "S2": "3 V at 2.35 Å and 2 Rb at 3.40 Å", "S3": "3 Cr (2 at 2.41 and 1 at 2.45 Å), 1 V at 2.53 Å and 2 Rb at 3.28 Å"}, "shortest_distances_of_other_pairs_Å": {"Cr–Cr": 3.1, "Rb–Rb": 3.57}, "lowest_mixture_of_other_formulas": [{"formula": "RbCrS2", "space_group": "R-3m", "share_of_atoms": 0.667, "formation_energy_eV_per_atom": -1.215, "structure_is_by_analogy": true}, {"formula": "VS", "space_group": "P6_3/mmc", "share_of_atoms": 0.333, "formation_energy_eV_per_atom": -1.319, "structure_is_from": "the Materials Project"}], "energy_above_that_mixture_meV_per_atom": 41}, "structure": {"cell": {"a": 8.368, "b": 3.566, "c": 9.468, "beta": 112.5}, "sites": [["Rb", "2e", 0.0018, 0.25, 0.2584], ["Cr", "2e", 0.5622, 0.25, 0.3971], ["V", "2e", 0.5002, 0.25, 0.8636], ["S", "2e", 0.2579, 0.25, 0.6273], ["S", "2e", 0.3219, 0.25, 0.0048], ["S", "2e", 0.6475, 0.25, 0.675]], "relaxed_in": "r²SCAN", "before_relaxation": {"source": "a calculated one from the Alexandria database", "space_group": "P2_1/m", "cell": {"a": 8.407, "b": 3.54, "c": 9.26, "beta": 112.13}, "sites": [["Rb", "2e", 0.0033, 0.25, 0.2534], ["Cr", "2e", 0.5655, 0.25, 0.3908], ["V", "2e", 0.5034, 0.25, 0.8739], ["S", "2e", 0.2592, 0.25, 0.6339], ["S", "2e", 0.3166, 0.25, 0.0072], ["S", "2e", 0.6412, 0.25, 0.6715]]}}, "notes_on_the_results": {"notes": ["Through its 5 S, Cr shares edges with 4 Cr and 2 V, and a corner with 1 V. Through its 5 S, V shares edges with 2 Cr and 2 V, and corners with 1 Cr and 2 V (V–S–V 99°). That count leaves out Rb.", "The formation energy is relative to bcc Rb, antiferromagnetic bcc Cr, bcc V and orthorhombic S₈.", "Against the structure on which the magnetic orders were first compared, the lowest one's relaxation strains the crystal by up to 2.1% and shifts atoms by up to 0.08 Å.", "Calculated moments can open a gap as narrow as this crystal's in one that is really a metal, as r²SCAN's do in TaSe₂, though a real gap may also be wider."]}, "run_times": {"relaxation_and_ground_state": ["The learned potential PET-OMat, first guess at the structure, which DFT may not use (12 atoms): 8 s on 4 vCPUs (Intel Xeon).", "r²SCAN single point (12 atoms, 40 k-points, spin-polarised): 15 s on 4 vCPUs (Intel Xeon).", "r²SCAN single point, 37 runs (spin-polarised): from 7 s (12 atoms, 168 k-points, light settings) to 56 s (24 atoms, 100 k-points, light settings) on 16 vCPUs, summing to 15 min.", "r²SCAN relaxation, 5 runs (spin-polarised): from 23 s (12 atoms, 144 k-points, 7 steps) to 45 s (24 atoms, 72 k-points, 7 steps) on 16 vCPUs (Intel Xeon), summing to 2.9 min.", "r²SCAN single point with band energies, 3 runs (24 atoms, 72 k-points, spin-polarised): from 31 s (bands at 15 k-points) to 85 s (bands at 95 k-points) on 16 vCPUs (Intel Xeon), summing to 2.8 min.", "Together these used 5.5 vCPU-hours."]}}